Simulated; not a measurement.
{"formula": "Ni2SbAs", "space_group": "Pbcm", "property": "band gap", "method": {"name": "HSE06, without phonons or spin–orbit coupling, but for the values that name the coupling", "program": "dft", "known_error": "In our tests HSE06 closed several narrow gaps, of up to 0.3 eV, and an optical one of 0.75 eV. A zero can also be false where the real crystal has a lower symmetry."}, "values": {"band_gap_eV": 0.0, "band_gap_with_spin_orbit_eV": 0.0}, "structure": {"cell": {"a": 7.504, "b": 6.556, "c": 5.076}, "sites": [["Ni", "4c", 0.1061, 0.25, 0], ["Ni", "4c", 0.6457, 0.25, 0], ["Sb", "4d", 0.3733, 0.0886, 0.25], ["As", "4d", 0.122, 0.5764, 0.25]], "relaxed_in": "r²SCAN", "starting_structure": "a calculated one from the Alexandria database"}, "ground_state": {"method": "r²SCAN", "program": "dft", "energy_above_hull_meV_per_atom": 23, "band_gap_eV": 0.0, "band_gap_with_spin_orbit_eV": 0.0, "magnetic_order": "none"}, "notes_on_the_results": {"notes": ["When HSE06 is made self-consistent with spin–orbit coupling, there is still no gap."]}, "run_times": {"this_property": ["HSE06 single point with band energies (16 atoms, 64 k-points, bands at 10 k-points): 47 s on 16 vCPUs (AMD EPYC).", "r²SCAN+SOC single point with band energies (16 atoms, 120 k-points, with a search for the band edges over many further k-points): 22 s on 16 vCPUs (AMD EPYC).", "HSE06+SOC single point with band energies (16 atoms, 64 k-points, bands at 3 k-points): 6.7 min on 16 vCPUs (AMD EPYC).", "Together these used 2.1 vCPU-hours."]}}